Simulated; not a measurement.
{"formula": "Bi2O3", "space_group": "P31c", "property": "band gap", "method": {"name": "HSE06, without phonons or spin–orbit coupling, but for the values that name the coupling", "program": "dft", "known_error": "In our tests on 150 semiconductors to which it gave 1 to 4 eV, HSE06 missed the measured gap by 0.3 eV on average, and was up to about 1 eV too narrow in ionic ones."}, "notes": ["The change that spin–orbit coupling makes to the gap is from HSE06 made self-consistent with it.", "In our tests on 16 gaps under 4 eV, HSE06 with the coupling was 0.2 eV narrower than measured on average, and it can be 1 eV narrower in an ionic crystal."], "structure": {"cell": {"a": 7.803, "c": 6.087}, "sites": [["Bi", "2b", "1/3", "2/3", 0], ["Bi", "6c", 0.1435, 0.3413, 0.4979], ["O", "6c", 0.0807, 0.4922, 0.8005], ["O", "6c", 0.116, 0.867, 0.1173]], "relaxed_in": "r²SCAN", "starting_structure": "a calculated one from the Materials Project"}, "values": {"band_gap_eV": 2.63, "gap_type": "direct", "valence_top_at": "Γ", "conduction_bottom_at": "Γ", "least_direct_gap_eV": 2.63, "band_gap_with_spin_orbit_eV": 2.51, "least_direct_gap_with_spin_orbit_eV": 2.51}, "measured": ["Measured on Bi2O3 (α, monoclinic, P21/c): band gap 2.85 eV.", "Measured on Bi2O3 (β, tetragonal, P-421c): band gap 2.58 eV.", "Measured on Bi2O3 (phase not stated): band gap 2.8 eV (n-type).", "Measured on Bi2O3 (δ): band gap 2.75 eV (indirect)."], "ground_state": {"method": "r²SCAN", "program": "dft", "energy_above_hull_meV_per_atom": 35, "band_gap_eV": 2.11, "band_gap_with_spin_orbit_eV": 1.99, "magnetic_order": "none"}, "notes_on_the_results": {"notes": ["The remaining notes are on the crystal's structure and ground state.", "The crystal lies 35 meV per atom above another structure of this formula, a measured one (COD 1526458) in space group P2_1/c."]}, "run_times": {"this_property": ["HSE06 single point with band energies (20 atoms, 36 k-points, bands at 1 k-point): 52 s on 16 vCPUs (AMD EPYC).", "HSE06 single point (20 atoms, 12 k-points): 16 s on 16 vCPUs (AMD EPYC).", "HSE06+SOC single point (20 atoms, 12 k-points): 59 s on 16 vCPUs (AMD EPYC).", "Together these used 34 vCPU-minutes."]}}